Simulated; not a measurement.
{"formula": "SnGeSe4", "space_group": "P-42c", "property": "phonon spectrum", "method": {"name": "harmonic phonons by finite displacements in r²SCAN+rVV10", "program": "The DFT code for the forces and phonopy 4.13 for the dynamical matrices, with our own scripts for the force constants, their interpolation and the sums", "known_error": "In our tests of r²SCAN on insulators without moments, the highest optical frequency at Γ, without any longitudinal shift, was typically 1.3% from the measured one (91 crystals) and the entropy at 298 K 1.2% (62), with nine in ten within about 6 and 4%, but one soft polar mode was 30% too low. Those tests had phonopy's usual interpolation, and not this one, which hasn't been tested against measurement. It's least sure for the softest sound waves, which it can make too stiff or too soft, and so for the displacements, above all in layers, chains or molecules."}, "notes": ["The force constants are from frozen waves at 6 distinct wavevectors, on a superlattice that is at least 11 Å across.", "The LO–TO splitting is from Born charges and ε∞ found by perturbation theory with r²SCAN.", "The optical frequencies at Γ are without the shift of the longitudinal modes.", "The sums over the modes are given whether or not the crystal survives to each temperature, and leave out anharmonicity and thermal expansion.", "An instability between the calculated wavevectors could be missed, as could a weak one to a uniform strain.", "The Debye temperature is that of a Debye spectrum with the same mean frequency, and can lie far from the usual one, which rests on the sound waves.", "The values leave out spin–orbit coupling."], "caution": "The crystal's structure or ground state is in some doubt; see the notes after the results.", "values": {"has_imaginary_modes": false, "highest_frequency_cm-1": 311, "optical_frequencies_at_gamma_cm-1": [54, 54, 56, 56, 60, 60, 67, 69, 74, 74, 85, 95, 103, 105, 118, 118, 131, 178, 188, 204, 206, 207, 225, 225, 232, 237, 237, 258, 268, 268, 272, 307, 307], "highest_longitudinal_frequency_at_gamma_cm-1": 311, "frequencies_at_zone_boundary_cm-1": {"X": [27, 35, 41, 44, 49, 54, 55, 58, 62, 64, 73, 73, 77, 80, 89, 92, 117, 120, 122, 125, 183, 186, 202, 204, 215, 222, 224, 227, 241, 253, 262, 262, 267, 275, 303, 310], "R": [31, 36, 37, 38, 52, 53, 56, 62, 67, 70, 72, 73, 79, 81, 82, 97, 109, 118, 120, 131, 179, 190, 202, 206, 207, 225, 226, 226, 240, 253, 260, 262, 268, 277, 303, 307], "Z": [31, 31, 41, 41, 46, 46, 56, 56, 58, 58, 77, 77, 78, 78, 98, 98, 117, 117, 122, 122, 185, 185, 203, 203, 225, 225, 227, 227, 237, 237, 268, 268, 272, 272, 305, 305], "M": [37, 43, 45, 46, 46, 56, 57, 57, 61, 66, 66, 70, 73, 82, 82, 89, 111, 126, 126, 142, 179, 200, 202, 202, 206, 223, 227, 227, 248, 248, 265, 265, 267, 275, 295, 311], "A": [45, 45, 48, 48, 58, 58, 61, 61, 65, 65, 66, 66, 69, 69, 79, 79, 126, 126, 131, 131, 186, 186, 201, 201, 218, 218, 227, 227, 249, 249, 265, 265, 270, 270, 303, 303]}, "dispersion_cm-1": {"(ζ, 0, 0)": {"ζ = 0": [0, 0, 0, 54, 54, 56, 58, 60, 61, 67, 69, 74, 74, 85, 95, 103, 105, 118, 119, 131, 178, 188, 204, 206, 207, 225, 232, 234, 237, 244, 258, 268, 271, 274, 307, 311], "ζ = 1/4*": [19, 29, 39, 46, 52, 53, 56, 58, 59, 68, 68, 76, 78, 83, 89, 97, 110, 118, 123, 128, 182, 186, 203, 205, 209, 225, 225, 233, 239, 249, 259, 267, 268, 274, 305, 310], "ζ = 1/2": [27, 35, 41, 44, 49, 54, 55, 58, 62, 64, 73, 73, 77, 80, 89, 92, 117, 120, 122, 125, 183, 186, 202, 204, 215, 222, 224, 227, 241, 253, 262, 262, 267, 275, 303, 310]}, "(ζ, ζ, 0)": {"ζ = 0": [0, 0, 0, 54, 54, 56, 58, 60, 61, 67, 69, 74, 74, 85, 95, 103, 105, 118, 119, 131, 178, 188, 204, 206, 207, 225, 232, 234, 237, 244, 258, 268, 271, 274, 307, 311], "ζ = 1/4*": [33, 38, 46, 46, 50, 52, 56, 58, 62, 64, 69, 70, 81, 83, 84, 87, 115, 116, 127, 131, 184, 187, 203, 203, 212, 215, 234, 234, 240, 245, 260, 267, 268, 274, 303, 308], "ζ = 1/2": [37, 43, 45, 46, 46, 56, 57, 57, 61, 66, 66, 70, 73, 82, 82, 89, 111, 126, 126, 142, 179, 200, 202, 202, 206, 223, 227, 227, 248, 248, 265, 265, 267, 275, 295, 311]}, "(0, 0, ζ)": {"ζ = 0": [0, 0, 0, 54, 54, 56, 56, 60, 60, 69, 74, 74, 74, 85, 95, 103, 105, 118, 118, 132, 178, 188, 204, 207, 220, 225, 225, 232, 237, 237, 268, 268, 271, 272, 307, 307], "ζ = 1/4*": [18, 18, 24, 49, 49, 56, 56, 58, 58, 63, 75, 76, 76, 80, 95, 102, 112, 118, 118, 129, 180, 188, 203, 205, 223, 225, 225, 231, 237, 237, 268, 268, 272, 272, 306, 306], "ζ = 1/2": [31, 31, 41, 41, 46, 46, 56, 56, 58, 58, 77, 77, 78, 78, 98, 98, 117, 117, 122, 122, 185, 185, 203, 203, 225, 225, 227, 227, 237, 237, 268, 268, 272, 272, 305, 305]}}, "density_of_states": {"bin_width_cm-1": 20, "percent_of_modes": [0, 6, 15, 14, 8, 5, 6, 0, 0, 5, 10, 9, 4, 11, 0, 5]}, "mean_frequency_cm-1": 147, "mean_frequency_by_element_cm-1": {"Sn": 140, "Ge": 202, "Se": 135}, "debye_temperature_of_the_mean_frequency_K": 282, "widest_gap_cm-1": 36, "branch_groups": [{"branches": 20, "range_cm-1": [0, 142], "kinetic_energy_percent": {"Se": 71, "Sn": 17, "Ge": 12}}, {"branches": 14, "range_cm-1": [178, 277], "kinetic_energy_percent": {"Se": 65, "Sn": 18, "Ge": 17}}, {"branches": 2, "range_cm-1": [295, 311], "kinetic_energy_percent": {"Ge": 62, "Se": 34}}], "zero_point_energy_meV_per_atom": 27.4, "vibrational_free_energy_meV_per_atom": {"50 K": 26, "100 K": 20, "200 K": -5, "298 K": -41, "600 K": -195, "1000 K": -458}, "vibrational_entropy_J_per_K_mol_atoms": {"50 K": 7.3, "100 K": 16.8, "200 K": 30.6, "298 K": 39.7, "600 K": 56.7, "1000 K": 69.3}, "isochoric_heat_capacity_J_per_K_mol_atoms": {"50 K": 10.3, "100 K": 17.1, "200 K": 22.2, "298 K": 23.6, "600 K": 24.6, "1000 K": 24.8}, "isochoric_specific_heat_at_298_K_J_per_g_K": 0.279, "mean_on_site_force_constant_N_per_m": {"Sn": 187, "Ge": 216, "Se": 117}, "rms_displacement_along_one_axis_at_298_K_Å": {"Sn": 0.115, "Ge": 0.116, "Se": 0.136}, "rms_displacement_along_one_axis_at_0_K_Å": {"Sn": 0.041, "Ge": 0.044, "Se": 0.05}, "rms_displacement_by_axis_at_298_K_Å": {"Sn": {"c": 0.114, "perpendicular to c": 0.115}, "Ge": {"c": 0.112, "perpendicular to c": 0.118}, "Se": {"c": 0.149, "perpendicular to c": 0.129}}}, "structure": {"cell": {"a": 5.866, "c": 9.937}, "sites": [["Sn", "2e", 0, 0, 0], ["Ge", "2b", 0.5, 0, 0.25], ["Se", "8n", 0.2611, 0.2757, 0.6258]], "relaxed_in": "r²SCAN+rVV10", "starting_structure": "a calculated one from the Alexandria database"}, "ground_state": {"method": "r²SCAN+rVV10", "program": "dft", "energy_above_hull_meV_per_atom": 39, "magnetic_order": "none"}, "notes_on_the_results": {"notes": ["For the interpolation, each force constant, apart from the dipoles' part, which is summed by Ewald's method, is shared among its pair's periodic images, with weights that fall as the seventh power of their distance, and the shares are then adjusted to meet Born and Huang's conditions of rotational invariance and zero stress. That leaves the modes at the superlattice's own wavevectors as they were calculated.", "The zone's boundary is listed only where a wave doubles the cell. The softest mode there has 66% of its kinetic energy on Se, 24% on Sn and 11% on Ge, and moves the atoms mostly perpendicular to c.", "The dispersion's lines are in the reciprocal axes of the conventional cell, and run from Γ up to the wave that doubles the primitive cell. A point with * is interpolated, which is least sure for the lowest branches, and can make a real mode imaginary, or an imaginary one real. At ζ = 0 the longitudinal modes have their shift for that direction.", "The remaining notes are on the crystal's structure and ground state.", "At its size, the gap in r²SCAN+rVV10 is typically 20 to 40% too narrow, by our tests, and can be under half the real one."]}, "run_times": {"this_property": ["r²SCAN+rVV10 single point (12 atoms, 256 k-points): 49 s on 4 vCPUs (AMD EPYC).", "r²SCAN+rVV10 single point, 45 runs: from 25 s (12 atoms, 256 k-points) to 2.3 min (24 atoms, 128 k-points) on 16 vCPUs (AMD EPYC), summing to 56 min.", "r²SCAN DFPT permittivity and Born charges with their ground state (12 atoms, 64 k-points, 512-point k-mesh for the density and further k-points of its own for the field's response): 2.2 min on 16 vCPUs (AMD EPYC).", "phonopy, phonon spectrum and thermal properties from given force constants (12 atoms): 2 s on 4 vCPUs (Intel Xeon).", "phonopy, phonon spectrum and thermal properties from given force constants (12 atoms): 7 s on 1 vCPU (Intel Xeon).", "phonopy, phonon density of states from given force constants (12 atoms): 1 s on 1 vCPU (Intel Xeon).", "phonopy, phonon dispersion from given force constants (12 atoms): 1 s on 1 vCPU (Intel Xeon).", "Together these used 16 vCPU-hours."]}}